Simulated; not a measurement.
{"formula": "CaAlF5", "space_group": "C2/c", "property": "point defect", "of": {"defect": "La on Ca's site"}, "method": {"name": "r²SCAN supercell at one k-point, searched from several starting structures in PBEsol, corrected for its size, and set against HSE06's band edges", "program": "VASP 6.6.1, with our DFT code for the band edges and the permittivity, and pydefect 0.10.1 for the correction", "known_error": "Twenty donors' levels were 0.15 eV from measured ones on average, but the seven deeper than 0.1 eV were 0.4 off and the worst 1.4; formation energies were 0.5 eV off for Schottky and Frenkel pairs, nearly all in halides, and a like calculation of neutral oxygen vacancies was 0.8 eV off."}, "notes": ["Charges from +1 to −3 were calculated, in a supercell of 70 atoms whose images lie 9.7 Å apart. There, at one mean-value k-point, away from Γ, VASP relaxed 23 defect structures with PBEsol, and then, with r²SCAN, the best at each charge that the defect held. A relaxation stops, often at its first step in the second functional, once it is predicted to gain under 4 meV more in the first or 8 meV in the second, and that gain is counted. One that runs out of steps may have up to 50 meV left. The size correction (after Kumagai and Oba) uses a static permittivity of 4.4 to 6.6 by axis.", "This La has its usual valence at a charge of +1, so at −1 and −2 the last electrons may be trapped on the host's atoms beside it. Only the nearest neighbours are listed, so longer bonds may be left out. HSE06 often makes so wide a gap too narrow, by a few tenths of an eV or, in the widest, by over 2 eV, so levels may lie further from one edge or both than is given, and one just inside the true gap may be missed. The edges' error also passes into the formation energies of charged states, and of those with a shallow or localised carrier.", "The remaining notes are on the crystal's structure and ground state.", "The gap of a halide in r²SCAN is typically 25 to 35% too narrow, by our tests."], "caution": "Some of these results are doubtful; see the notes after them.", "values": {"host_band_gap_eV": 9.63, "stable_charges": [1, -1], "further_charges_may_be_stable": true, "transition_levels": [{"charges": "+1/-1", "above_valence_band_eV": 8.53, "below_conduction_band_eV": 1.1}], "formation_energy_with_fermi_level_at_valence_band_top_eV": {"+1": -5.74, "0": 3.03, "-1": 11.32}, "formation_energy_with_fermi_level_in_mid_gap_eV": -0.93, "growth_for_these_energies": {"favours_the_defect": "most", "chemical_potentials_from_elements_at_0_K_eV": {"La": -2.55, "Ca": -2.42}, "in_equilibrium_with": ["the phases into which the crystal would decompose, in its place", "elemental Al", "solid AlF₃ from the Materials Project", "solid CaF₂ from the Materials Project", "solid LaF₃ from the Materials Project"]}, "capture_of_a_carrier": {"charge_before": -1, "captures": "hole", "zero_phonon_line_eV": 8.29, "relaxation_energy_eV": 1.95, "mean_phonon_energy_meV": null, "huang_rhys_factor": null, "classical_barrier_to_nonradiative_capture_eV": null, "emission_peak_if_radiative_eV": 6.34, "emission_width_at_300_K_eV": 0.85}}, "structure": {"cell": {"a": 8.722, "b": 6.311, "c": 7.324, "beta": 114.95}, "sites": [["Ca", "4e", 0, 0.4553, 0.25], ["Al", "4a", 0, 0, 0], ["F", "4e", 0, 0.0598, 0.25], ["F", "8f", 0.0123, 0.2836, 0.9725], ["F", "8f", 0.2219, 0.0188, 0.6139]], "relaxed_in": "r²SCAN", "starting_structure": "a measured one from the Crystallography Open Database"}, "ground_state": {"method": "r²SCAN", "program": "our DFT code", "energy_above_hull_meV_per_atom": 5, "magnetic_order": "none"}, "notes_on_the_results": {"notes": ["Aligned by the mean electrostatic potential, HSE06's valence-band top lies 1.11 eV below r²SCAN's, and its conduction-band bottom 0.31 eV above r²SCAN's, whose gap is 8.21 eV with the supercell's settings. Unless it is said below, a deep level stays put while those edges move, so its depth changes by that edge's shift.", "The level (+1/−1) takes more than one electron at once (negative U), and there the charge 0 lies 0.24 eV higher.", "At a charge of +1, it has 7 F at 2.27 to 2.47 Å, where Ca had 7 F at 2.21 to 2.50 Å. At a charge of −1, it has 6 F at 2.21 to 2.61 Å, where Ca had 7 F at 2.21 to 2.50 Å (of which 1 F is now 2.76 Å away), and lies 0.4 Å off the site, and one F atom has moved 1.8 Å off its site. At a charge of −2, with one unpaired electron and 56% of the atoms' spin on one La, it has 6 F at 2.22 to 2.60 Å, where Ca had 7 F at 2.21 to 2.50 Å (of which 1 F is now 2.74 Å away), and lies 0.3 Å off the site, and one F atom has moved 2.3 Å off its site.", "At a charge of −3 it or the atoms near it can rearrange, but the best such structure that was found misses being stable by 0.40 eV where it comes nearest: it has 7 F at 2.24 to 2.71 Å, where Ca had 7 F at 2.21 to 2.50 Å, and lies 0.4 Å off the site, and one F atom has moved 2.4 Å off its site.", "These energies put the crystal 5 meV per atom above its competing phases of other formulas, which is within the functional's error, so it is taken as level with them, which narrows the chemical potentials' range or fixes them.", "At a charge of −1 the defect can capture a hole from the valence-band top, which frees 8.29 eV. The atoms then rearrange, by 11.9 amu^½ Å in mass-weighted distance, and give 1.95 eV to phonons, so the emission peaks at 6.34 eV. Of that relaxation, 0.64 eV is the correction for the cell's size, mostly for the ions' polarisation beyond it. The motion and its forces are only those within the cell. An atom moves by 1.5 Å or more, so that distance is too long if a like site lies nearer. By the forces that set off that motion, the phonons' mean energy is 49 meV, and so the Huang–Rhys factor is 40. That makes the band 0.73 eV wide at half its height in the cold, and 0.85 eV at 300 K. The two states' parabolas cross 5.1 eV up, which is the classical barrier to capture without light. Any error in HSE06's gap passes into these energies. This capture is at the level (0/−1), 8.29 eV above the valence-band top and 1.34 eV below the conduction-band bottom. That isn't among the levels above, since the state at a charge of 0 misses being stable by 0.24 eV where it comes nearest. In that state, with one unpaired electron and 87% of the atoms' spin on one La, it has 7 F at 2.35 to 2.67 Å, where Ca had 7 F at 2.21 to 2.50 Å. One pair of parabolas doesn't describe so long a move, so the phonons' energy, the Huang–Rhys factor and the barrier can't be trusted. The hole is taken from its band's edge, though by this method it first traps itself in this crystal, by 1.73 eV, which would lower the zero-phonon line by as much. In our tests in GaN, this method's emission peaks were 0.15 to 0.9 eV too low.", "At a charge of −1 and −3 at least one starting structure didn't settle, or rearranged the whole cell, and is left out. Where La has a partly filled d or f shell, its levels are less sure, since r²SCAN misplaces such a shell.", "At a charge of −2 the electron settles on La, whose empty 4f levels r²SCAN puts too low, so that charge's energy and levels aren't settled. Whether a charge more negative than −1 is stable isn't known, since that turns on an energy that this method can't give.", "These numbers aren't settled, and are only for information. With the Fermi level at the valence-band top, the formation energy came out at 20.75 eV at a charge of −2 and 30.78 eV at −3. Counted from the valence-band top, the runs put the level (−1/−2) at 9.43 eV.", "F₂ is taken as no richer than at 1000 K and 1 bar, and all else is at 0 K. With the Fermi level less than 5.74 eV above the valence-band top its energy is below zero, so it would form until it had pushed the Fermi level back."]}, "run_times": {"this_property": ["Our DFT code, r²SCAN single point (14 atoms, 60 k-points): 7 s on 4 vCPUs (AMD EPYC).", "Our DFT code, HSE06 single point with band energies (14 atoms, 32 k-points, bands at 2 k-points): 44 s on 16 vCPUs (AMD EPYC).", "Our DFT code, r²SCAN single point with band energies (14 atoms, 100 k-points, bands at 4 k-points): 11 s on 4 vCPUs (AMD EPYC).", "Our DFT code, r²SCAN DFPT Γ-point phonons, permittivity and Born charges with their ground state (14 atoms, 60 k-points, further k-points of its own for the field's response): 19 s on 16 vCPUs (AMD EPYC).", "pydefect, finite-size charge corrections, 25 runs: 2 to 4 s each on 4 vCPUs, summing to 60 s.", "Its runs, timed or not, include those on the perfect crystal, and any on an element, but not those behind its hull of competing phases."]}}